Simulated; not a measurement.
{"formula": "MgZn2Te3", "space_group": "Cc", "property": "point defect", "of": {"defect": "F on Te's site", "site": ["Te", "4a", 0.3681, 0.4094, 0.1139]}, "method": {"name": "HSE06 supercell at one k-point, with the atoms held where r²SCAN+rVV10 left them after a search in PBEsol, and corrected for its size", "program": "VASP 6.6.1, with our DFT code for the band gap and the permittivities, and pydefect 0.10.1 for the correction", "known_error": "Twenty donors' levels were 0.13 eV from measured ones on average, but the eight deeper than 0.1 eV were 0.3 off and the worst 1.2."}, "notes": ["Charges from +1 to −3 were calculated, in a supercell of 48 atoms whose images lie 11.6 Å apart. There, at one mean-value k-point, away from Γ, VASP relaxed 24 defect structures with PBEsol, and then, with r²SCAN+rVV10, the best at each charge that the defect held. A relaxation stops, often at its first step in the second functional, once it is predicted to gain under 4 meV more in the first or 8 meV in the second, and that gain is counted. One that runs out of steps may have up to 50 meV left. The size correction (after Kumagai and Oba) uses a static permittivity of 9.2 to 9.3 by axis. Of three sites it is on the one that is lowest at a charge of +1, by 0.70 and 0.70 eV in PBEsol. Its other charges were started only there, and on another site its levels may differ.", "Only the nearest neighbours are listed, so longer bonds may be left out.", "The remaining notes are on the crystal's structure and ground state.", "The gap in r²SCAN+rVV10 is typically 20 to 30% too narrow, by our tests.", "With spin–orbit coupling a gap in r²SCAN+rVV10 is usually too narrow, so it needn't be nearer the real one than the gap without."], "caution": "Some of these results are doubtful; see the notes after them.", "values": {"host_band_gap_eV": 2.59, "stable_charges": [1, -1], "transition_levels": [{"charges": "+1/-1", "above_valence_band_eV": 1.64, "below_conduction_band_eV": 0.94}]}, "structure": {"cell": {"a": 7.594, "b": 13.187, "c": 7.57, "beta": 109.24}, "sites": [["Mg", "4a", 0, 0.0854, 0], ["Zn", "4a", 0.0005, 0.2537, 0.4993], ["Zn", "4a", 0.0011, 0.417, -0.0005], ["Te", "4a", 0.3681, 0.4094, 0.1139], ["Te", "4a", 0.3702, 0.2424, 0.6284], ["Te", "4a", 0.3875, 0.082, 0.1295]], "relaxed_in": "r²SCAN+rVV10", "starting_structure": "a calculated one from the Alexandria database"}, "ground_state": {"method": "r²SCAN+rVV10", "program": "our DFT code", "energy_above_hull_meV_per_atom": 15, "magnetic_order": "none"}, "notes_on_the_results": {"notes": ["VASP then ran HSE06 on six of the defect's structures and on the perfect cell, with the atoms held. Those are the states that were stable in r²SCAN or might become so, and the hybrid hasn't tested any other charge. The valence-band top is the perfect cell's highest level, moved by r²SCAN's step from its k-point to the true top, and the gap of 2.6 eV is HSE06's by our DFT code. These values leave out spin–orbit coupling, which narrows the ground state's gap by 0.25 eV.", "As the Fermi level rises through the gap, the defect's charge goes from +1 to −1. (+1/−1) lies 1.64 eV above the valence-band top and 0.94 eV below the conduction-band bottom. It takes more than one electron at once (negative U), and there the charge 0 lies 0.49 eV higher.", "Counting from the valence-band top, the study from r²SCAN+rVV10's energies, in the same gap, has (+1/−1) at 1.50 eV.", "At a charge of +1, it has 2 Mg at 1.90 Å, where Te had 2 Zn at 2.64 Å and 2 Mg at 2.77 Å (of which 2 Zn are now 3.90 to 4.04 Å away), and lies 1.1 Å off the site. At a charge of −1, it has 2 Mg at 1.89 Å, where Te had 2 Zn at 2.64 Å and 2 Mg at 2.77 Å (of which 2 Zn are now 3.21 to 3.29 Å away), and lies 1.4 Å off the site, and one Zn atom has moved 1.1 Å off its site.", "HSE06 often makes so wide a gap too narrow, by a few tenths of an eV or, in the widest, by over 2 eV, so levels may lie further from one edge or both than is given, and one just inside the true gap may be missed."]}, "run_times": {"this_property": ["Our DFT code, r²SCAN single point, 2 runs (12 atoms): 14 s (3×3×3 k-mesh) and 23 s (5×5×5 k-mesh) on 4 vCPUs.", "Our DFT code, r²SCAN single point with band energies, 3 runs (12 atoms): from 13 s (3×3×3 k-mesh, bands at 5 k-points) to 76 s (4×4×4 k-mesh, bands at 4 k-points) on 4 vCPUs, summing to 1.9 min.", "Our DFT code, HSE06 single point with band energies (12 atoms, 3×3×3 k-mesh, bands at 3 k-points): 2.2 min on 16 vCPUs (AMD EPYC).", "Our DFT code, r²SCAN DFPT Γ-point phonons, permittivity and Born charges with their ground state (12 atoms, 36 k-points, 6×6×6 k-mesh for the density and further k-points of its own for the field's response): 9 s on one H100 GPU.", "pydefect, finite-size charge corrections, 35 runs: 2 to 3 s each on 4 vCPUs, summing to 74 s.", "Its runs, timed or not, include those on the perfect crystal, and the semilocal search for the defect's structures."]}}